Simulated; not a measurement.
{"formula": "CaGe2", "space_group": "P6_3mc", "property": "electric field gradients and quadrupole couplings", "method": {"name": "r²SCAN", "program": "dft", "known_error": "In our tests on 74 crystals, 83 quadrupole couplings of various elements lay typically 10% from the measured ones, and within 25% four times in five, though small ones can be far off."}, "notes": ["The gradients are for atoms at rest. Vzz is the tensor's principal value of largest size. A coupling is the size of eQVzz/h, for the isotope's tabulated quadrupole moment Q (Stone, IAEA, INDC(NDS)-0833, 2021). A site's number counts its element's sites in the structure's order."], "caution": "Some of these results are doubtful; see the notes after them.", "values": {"sites": {"Ca": {"Vzz_1e21_V_per_m2": 0.01}, "Ge1": {"Vzz_1e21_V_per_m2": -5.8, "asymmetry": 0.0, "isotope": "73Ge", "quadrupole_coupling_size_MHz": 27.5, "highest_NQR_line_MHz": 4.58}, "Ge2": {"Vzz_1e21_V_per_m2": -8.2, "asymmetry": 0.0, "isotope": "73Ge", "quadrupole_coupling_size_MHz": 38.9, "highest_NQR_line_MHz": 6.48}}}, "structure": {"cell": {"a": 4.001, "c": 10.148}, "sites": [["Ca", "2b", "1/3", "2/3", 0], ["Ge", "2a", 0, 0, 0.2077], ["Ge", "2b", "1/3", "2/3", 0.3124]], "relaxed_in": "r²SCAN", "starting_structure": "a calculated one from the Materials Project"}, "ground_state": {"method": "r²SCAN", "program": "dft", "energy_above_hull_meV_per_atom": 0, "magnetic_order": "none"}, "notes_on_the_results": {"notes": ["At Ge1 and Ge2, a coarser mesh of k-points may change the gradient by up to a quarter, or by 0.04 × 10²¹ V/m² where it is small.", "At Ca the asymmetry comes out as 0.00, with Vzz along c (towards a neighbouring Ge), and 43Ca's coupling and highest NQR line as 0.013 and 0.003 MHz. Only Vzz is given as a value, and it shows only that the gradient is near zero, since in a metal so small a one may be mostly the k-mesh's noise."]}, "run_times": {"this_property": ["r²SCAN single point with electric field gradients, 2 runs (6 atoms): 17 s (1,792 k-points) and 29 s (3,200 k-points) on 4 vCPUs (AMD EPYC)."]}}